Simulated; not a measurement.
{"formula": "Ba3P2S8", "space_group": "R-3m", "property": "relaxed structure and formation energy", "method": {"name": "r²SCAN+rVV10", "program": "dft"}, "notes": ["A learned potential took the relaxation's first steps, and DFT finished it. No distortion of lower symmetry was looked for, except any that an order of spins or orbitals brings, so the crystal may be unstable against one.", "The hull is built from a list of measured and predicted phases of these elements, in the same method. Most of those were relaxed by a learned potential and then loosely by DFT, which in a few left the potential's cell as it was.", "A label such as Ba1 counts that element's sites, in the structure's order.", "The formation energy is relative to bcc Ba, black P (measured enthalpies usually start from red P or else from white P, which lies higher) and orthorhombic S₈.", "The gap in r²SCAN+rVV10 is typically 20 to 30% too narrow, by our tests."], "structure": {"cell": {"a": 6.585, "c": 26.016}, "sites": [["Ba", "3a", 0, 0, 0], ["Ba", "6c", 0, 0, 0.2129], ["P", "6c", 0, 0, 0.4093], ["S", "6c", 0, 0, 0.3316], ["S", "18h", 0.1644, 0.8356, 0.1019]], "relaxed_in": "r²SCAN+rVV10", "before_relaxation": {"source": "a calculated one from the Open Quantum Materials Database", "space_group": "R-3m", "cell": {"a": 6.634, "c": 26.408}, "sites": [["Ba", "3a", 0, 0, 0], ["Ba", "6c", 0, 0, 0.2135], ["P", "6c", 0, 0, 0.4091], ["S", "6c", 0, 0, 0.3324], ["S", "18h", 0.1645, 0.8355, 0.1015]]}}, "values": {"formation_energy_eV_per_atom": -1.475, "energy_above_hull_meV_per_atom": 41, "cohesive_energy_eV_per_atom": 4.43, "band_gap_eV": 2.04, "gap_is_direct": false, "least_direct_gap_eV": 2.06, "density_g_per_cm3": 3.72, "volume_Å3_per_atom": 25.05, "magnetic_order": "none", "dimensions_of_bonding": 3, "is_polar": false, "nearest_neighbours_Å": {"P–S": 2.02, "Ba–S": 3.09}, "neighbours": {"Ba1": "12 S (6 at 3.25 and 6 at 3.80 Å)", "Ba2": "10 S (1 at 3.09, 6 at 3.33 and 3 at 3.44 Å)", "P": "4 S (1 at 2.02 and 3 at 2.04 Å)", "S1": "1 P at 2.02 Å and 4 Ba (1 at 3.09 and 3 at 3.80 Å)", "S2": "1 P at 2.04 Å and 4 Ba (1 at 3.25, 2 at 3.33 and 1 at 3.44 Å)"}, "lowest_mixture_of_other_formulas": [{"formula": "Ba2P2S6", "space_group": "P2_1/c", "share_of_atoms": 0.769, "formation_energy_eV_per_atom": -1.402, "structure_is_from": "the Materials Project"}, {"formula": "BaS3", "space_group": "P-42_1m", "share_of_atoms": 0.154, "formation_energy_eV_per_atom": -1.321, "structure_is_from": "the Materials Project"}, {"formula": "BaS", "space_group": "Fm-3m", "share_of_atoms": 0.077, "formation_energy_eV_per_atom": -2.448, "structure_is_from": "the Materials Project"}], "energy_above_that_mixture_meV_per_atom": -5}, "notes_on_the_results": {"notes": ["Through its 12 S, Ba1 shares faces with 8 Ba, and edges with 6 Ba and 6 P. Through its 10 S, Ba2 shares faces with 7 Ba, edges with 3 P, and corners with 6 Ba and 4 P. Through its 4 S, P shares edges with 6 Ba, and corners with 4 Ba.", "The crystal lies 41 meV per atom above another structure of this formula, one from the Materials Project in space group P2_1/c. That structure has a formation energy of −1.516 eV per atom and 25.7 Å³ per atom, and is listed with 52 atoms in its primitive cell. On its own mesh of k-points, that structure's gap is 2.5 eV in r²SCAN+rVV10. The Materials Project or the COD lists a sample in that space group.", "No moments survive from a start with parallel spins.", "The band gap is indirect, from the zone-boundary point k = (0, 0, 1.5) to Γ. The least direct gap lies at Γ. Here k is in the reciprocal axes of the conventional cell."], "on_the_method": {"known_error": "On compounds with a large volume per atom in our tests, it missed measured formation enthalpies by 0.06 eV per atom and volumes by 1.7% on average. Its competing phases and elements may have used any of our builds. Put on one zero, their energies agreed within 0.13 meV per atom in nine of ten, but about one magnetic run in fifty ended in another state."}}, "run_times": {"relaxation_and_ground_state": ["The learned potential PET-MAD, first guess at the structure, which DFT may not use (13 atoms): 12 s on 4 vCPUs (AMD EPYC).", "r²SCAN+rVV10 single point, 2 runs (13 atoms): 9 s (36 k-points, spin-polarised) and 13 s (196 k-points) on 4 vCPUs (AMD EPYC).", "r²SCAN+rVV10 relaxation (13 atoms, 36 k-points, 6 steps): 12 s on 4 vCPUs (AMD EPYC).", "r²SCAN+rVV10 single point with band energies (13 atoms, 36 k-points, bands at 39 k-points): 8 s on 16 vCPUs (AMD EPYC).", "r²SCAN+rVV10 single point with band energies (13 atoms, 36 k-points, bands at 7 k-points): 9 s on 4 vCPUs (AMD EPYC).", "Together these used 5.8 vCPU-minutes."]}}